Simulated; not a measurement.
{"formula": "C5H8ClN3", "space_group": "C2/m", "property": "Bader charges", "method": {"name": "r²SCAN+rVV10, with Bader's analysis of the density", "program": "our DFT code", "known_error": "In our tests on over 100 crystals, our DFT code's and VASP's mean charges of an element differed by 0.01 e in the median, and by about 0.3 e at most, in perchlorates, where our DFT code's match a calculation with all the electrons."}, "notes": ["Sites are numbered by element in the order of the structure's list, and are given only where an element's atoms differ by 0.05 e or more.", "A Bader charge is not an oxidation state: in a salt it's usually smaller, and in an alloy it also counts how the atoms share the space.", "Our own script averages the atoms' charges, and gives any maximum of the density on a bond between two like atoms of a non-metal or metalloid to those atoms.", "The remaining notes are on the crystal's structure and ground state.", "In a crystal of molecules, the gap in r²SCAN+rVV10 was typically 35 to 45% narrower than by G₀W₀ in our tests."], "structure": {"cell": {"a": 10.729, "b": 9.035, "c": 6.634, "beta": 96.8}, "sites": [["C", "4i", 0.2082, 0, 0.349], ["C", "8j", 0.0171, 0.1326, 0.2577], ["C", "8j", 0.1458, 0.1339, 0.3191], ["H", "4i", 0.1398, 0, 0.8083], ["H", "4i", 0.3083, 0, 0.3968], ["H", "8j", 0.0032, 0.3498, 0.7986], ["H", "8j", 0.1374, 0.2501, 0.857], ["H", "8j", 0.1927, 0.2396, 0.3398], ["N", "4i", 0.0429, 0, 0.7687], ["N", "8j", 0.0523, 0.2566, 0.7736], ["Cl", "4i", 0.331, 0, 0.8763]], "relaxed_in": "r²SCAN+rVV10", "starting_structure": "a measured one from the Crystallography Open Database"}, "values": {"mean_charges_e": {"C": 0.41, "H": 0.33, "N": -1.3, "Cl": -0.78}, "charges_of_unlike_sites_e": {"C1": -0.02, "C2": 1.02, "C3": 0.02, "H1": 0.51, "H2": 0.09, "H3": 0.47, "H4": 0.45, "H5": 0.09, "N1": -1.37, "N2": -1.26}, "mean_basin_volumes_Å3": {"C": 9.2, "H": 4.3, "N": 14.8, "Cl": 33.0}}, "ground_state": {"method": "r²SCAN+rVV10", "program": "our DFT code", "energy_above_hull_meV_per_atom": 117, "magnetic_order": "none"}, "run_times": {"this_property": ["Our DFT code, r²SCAN+rVV10 single point with Bader charges (34 atoms, 120 k-points): 14 s on 16 vCPUs (AMD EPYC)."]}}